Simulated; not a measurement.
{"formula": "Mn3Cr2Ge3O12", "space_group": "Ia-3d", "property": "Bader charges", "method": {"name": "r²SCAN+U (U = 1.7 eV on Mn and 1 eV on Cr), with Bader's analysis of the density", "program": "our DFT code", "known_error": "In our tests on over 100 crystals, our DFT code's and VASP's mean charges of an element differed by 0.01 e in the median, and by about 0.3 e at most, in perchlorates, where our DFT code's match a calculation with all the electrons."}, "notes": ["A Bader charge is not an oxidation state: in a salt it's usually smaller, and in an alloy it also counts how the atoms share the space.", "Our own script averages the atoms' charges, and gives any maximum of the density on a bond between two like atoms of a non-metal or metalloid to those atoms.", "The remaining notes are on the crystal's structure and ground state.", "In our tests on oxides, the gap in r²SCAN with a U missed measured ones by 0.5 eV on average, and was about as often too wide as too narrow.", "r²SCAN+U can choose the wrong magnetic order, or give one to a crystal that really has none."], "structure": {"cell": {"a": 12.048}, "sites": [["Mn", "24c", 0.125, 0, 0.25], ["Cr", "16a", 0, 0, 0], ["Ge", "24d", 0.375, 0, 0.25], ["O", "96h", 0.03, 0.0532, 0.6527]], "relaxed_in": "r²SCAN+U (U = 1.7 eV on Mn and 1 eV on Cr)", "starting_structure": "a measured one from the Crystallography Open Database"}, "values": {"mean_charges_e": {"Mn": 1.58, "Cr": 1.93, "Ge": 2.43, "O": -1.32}, "mean_basin_volumes_Å3": {"Mn": 10.2, "Cr": 7.5, "Ge": 7.8, "O": 12.5}}, "ground_state": {"method": "r²SCAN+U", "program": "our DFT code", "energy_above_hull_meV_per_atom": 10, "magnetic_order": "ferromagnetic"}, "run_times": {"this_property": ["Our DFT code, r²SCAN+U single point with Bader charges (80 atoms, 4×4×4 k-mesh, spin-polarised): 2.3 min on 16 vCPUs (AMD EPYC)."]}}